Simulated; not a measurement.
{"formula": "Y3Cr8Al28", "space_group": "C2/m", "property": "altermagnetism and spin splitting", "method": {"name": "r²SCAN", "program": "dft", "known_error": "Its classing of a given order agreed with a second analysis for all 137 antiferromagnets in our tests, so it is as sure as the calculated order and structure."}, "notes": ["The remaining notes are on the crystal's structure and ground state.", "r²SCAN puts the magnetic metals Cr, Fe and Co too low in energy beside many of their compounds, so one that has been made can seem unstable, most of all where that element is among its competing phases.", "r²SCAN can give a metal moments that are too large, or that the real one lacks, and can choose the wrong order."], "values": {"is_altermagnet": false, "largest_spin_moment_within_a_sphere_μB": 2.75}, "structure": {"cell": {"a": 5.197, "b": 12.822, "c": 19.231, "beta": 96.9}, "sites": [["Y", "2a", 0, 0, 0], ["Y", "4i", 0.3274, 0, 0.6634], ["Cr", "4e", 0.25, 0.25, 0], ["Cr", "4i", 0.3346, 0, 0.1662], ["Cr", "8j", 0.0817, 0.248, 0.6682], ["Al", "2c", 0, 0, 0.5], ["Al", "2d", 0, 0.5, 0.5], ["Al", "4i", 0.1652, 0, 0.8332], ["Al", "8j", 0.0314, 0.3869, 0.0737], ["Al", "8j", 0.0654, 0.1766, 0.1156], ["Al", "8j", 0.1052, 0.3235, 0.2178], ["Al", "8j", 0.1413, 0.1127, 0.2595], ["Al", "8j", 0.2039, 0.1118, 0.4032], ["Al", "8j", 0.2214, 0.3184, 0.4467]], "relaxed_in": "r²SCAN", "starting_structure": "a calculated one from the Materials Project"}, "ground_state": {"method": "r²SCAN", "program": "dft", "energy_above_hull_meV_per_atom": 53, "magnetic_order": "antiferromagnetic"}, "notes_on_the_results": {"notes": ["In the calculated order, spins are opposed in all of the Cr1–Cr1 pairs at 2.60 Å and in all of the Cr3–Cr3 pairs at 2.60 Å. An element's sites are numbered as they come in the structure. The real crystal's pattern can be another.", "It isn't an altermagnet, since a translation takes one spin's atoms to the other's, which makes the two spins' bands the same at every k-point. None of the orders that were searched is one."]}}